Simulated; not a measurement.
{"formula": "BaSrNiF6", "space_group": "P-31c", "property": "magnetic ground state among collinear orders", "method": {"name": "r²SCAN+U (U = 2.4 eV on Ni)", "program": "dft", "known_error": "On oxides and halides with a U in our tests, it told rightly whether a magnet has a net moment or is an antiferromagnet in 158 of 184, missed measured ordered moments by 0.3 μB on average, and gave an order to 10 of 11 that really have none. Its competing phases and elements may have used any of our builds. Put on one zero, their energies agreed within 0.13 meV per atom in nine of ten, but about one magnetic run in fifty ended in another state."}, "notes": ["The moments are spins alone, and a site's is that within a sphere whose radius is about 0.4 of its atom's shortest bond.", "In our tests on five chlorides and bromides, the gap in r²SCAN with a U was up to 1.5 eV too narrow. We have tested no fluoride, whose gap may be several eV too narrow."], "caution": "Some of these results are doubtful; see the notes after them.", "structure": {"cell": {"a": 5.859, "c": 10.74}, "sites": [["Ba", "2b", 0, 0, 0], ["Sr", "2c", "1/3", "2/3", 0.25], ["Ni", "2d", "2/3", "1/3", 0.25], ["F", "12i", 0.0487, 0.3826, 0.643]], "relaxed_in": "r²SCAN+U (U = 2.4 eV on Ni)", "starting_structure": "a calculated one from the Alexandria database"}, "values": {"magnetic_order": "ferromagnetic", "kind_of_order_is_decided_in_this_method": false, "net_moment_μB_per_formula_unit": 2.0, "magnetisation_T": 0.15, "site_moments_μB": {"Ni": 1.76}, "list_of_orders": [{"order": "spins opposed in none of the Ni–Ni pairs at 5.86 Å and all at 6.35 Å", "energy_meV_per_magnetic_atom": -0.1}, {"order": "spins opposed in 2/3 of the Ni–Ni pairs at 5.86 Å and 1/3 at 6.35 Å", "energy_meV_per_magnetic_atom": -0.1}, {"order": "spins opposed in none of the Ni–Ni pairs at 5.86 Å and half at 6.35 Å", "energy_meV_per_magnetic_atom": 0.0}, {"order": "spins opposed in 2/3 of the Ni–Ni pairs at 5.86 Å and half at 6.35 Å", "energy_meV_per_magnetic_atom": 0.0}, {"order": "parallel spins", "energy_meV_per_magnetic_atom": 0}]}, "ground_state": {"method": "r²SCAN+U", "program": "dft", "energy_above_hull_meV_per_atom": 110}, "notes_on_the_results": {"notes": ["By their coarse meshes of k-points, the list's energies can be several meV off.", "The lowest orders that were compared lie within 1 meV per magnetic atom of each other, so in this method the crystal would order only below about 10 K, if at all, unless other pairs of spins couple more strongly.", "The magnetic order is undecided, since the lowest states are too close to rank with confidence. One of them has opposed spins and no net moment, and the values are for another.", "No state is clearly lower than this one, of those found from seven collinear starts. The list's distances and energies, per Ni, are from rougher runs with fewer k-points, on the structure relaxed from parallel spins. With the full k-points, and relaxed only where that promised a gain, the best other state lies 0.1 meV per Ni lower. That is so slight that parallel spins are shown by convention. The list leaves out further states, from 0.0 up."]}}